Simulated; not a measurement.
{"formula": "Pt3Cu", "space_group": "Pm-3m", "property": "electric field gradients and quadrupole couplings", "method": {"name": "r²SCAN", "program": "dft", "known_error": "These runs use's own PAW data, which differ from the ground state's."}, "notes": ["The gradients are for atoms at rest. Vzz is the tensor's principal value of largest size.", "Spin–orbit coupling is left out, which can move the gradients at and beside Pt. In our tests it moved some heavy elements' by next to nothing, and Bi's in Bi₂Se₃ by over half.", "We haven't compared a gradient at Pt with measurement, so the known error doesn't cover it."], "values": {"sites": {"Pt": {"Vzz_1e21_V_per_m2": -3.53, "asymmetry": 0.0, "Vzz_axis": "along ⟨100⟩"}, "Cu": {"Vzz_1e21_V_per_m2": 0.0}}}, "structure": {"cell": {"a": 3.864}, "sites": [["Pt", "3c", 0, 0.5, 0.5], ["Cu", "1a", 0, 0, 0]], "relaxed_in": "r²SCAN", "starting_structure": "a calculated one from the Open Quantum Materials Database"}, "ground_state": {"method": "r²SCAN", "program": "dft", "energy_above_hull_meV_per_atom": 0, "magnetic_order": "none"}, "notes_on_the_results": {"notes": ["Among the atoms of Pt, Vzz lies along 3 different directions.", "By Löwdin's projections in the DFT code, Pt's d orbitals hold 9.00 electrons, and dxy + dx²−y² − (dxz + dyz)/2 − dz² is +0.10, with z along the axis of Vzz. These counts move charge from anions to cations, so they compare only between sites with like neighbours, and to about 0.03 electron. A positive imbalance makes Vzz more positive, but uneven p orbitals, which aren't counted, often outweigh it.", "The gradient at Pt is what is left of large parts that cancel."]}, "run_times": {"this_property": ["r²SCAN single point with electric field gradients (4 atoms, 19,652 k-points): 48 s on 4 vCPUs (Intel Xeon).", "r²SCAN single point with electric field gradients on a coarser k-mesh as a check (4 atoms, 6,912 k-points): 27 s on 4 vCPUs (Intel Xeon).", "r²SCAN single point (4 atoms, 3,456 k-points): 14 s on 4 vCPUs (Intel Xeon).", "Together these used 5.9 vCPU-minutes."]}}